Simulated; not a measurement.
{"formula": "C12H11Br2NO2", "space_group": "P-1", "property": "Bader charges", "method": {"name": "r²SCAN+rVV10, with Bader's analysis of the density", "program": "our DFT code", "known_error": "In our tests on over 100 crystals, our DFT code's and VASP's mean charges of an element differed by 0.01 e in the median, and by about 0.3 e at most, in perchlorates, where our DFT code's match a calculation with all the electrons."}, "notes": ["Sites are numbered by element in the order of the structure's list, and are given only where an element's atoms differ by 0.05 e or more.", "A Bader charge is not an oxidation state: in a salt it's usually smaller, and in an alloy it also counts how the atoms share the space.", "Our own script averages the atoms' charges, and gives any maximum of the density on a bond between two like atoms of a non-metal or metalloid to those atoms.", "The remaining notes are on the crystal's structure and ground state.", "In a crystal of molecules, the gap in r²SCAN+rVV10 was typically 35 to 45% narrower than by G₀W₀ in our tests."], "values": {"mean_charges_e": {"C": 0.24, "H": 0.08, "O": -1.19, "N": -1.28, "Br": -0.07}, "charges_of_unlike_sites_e": {"C1": 1.57, "C2": -0.08, "C3": 0.47, "C4": 0.01, "C5": 0.39, "C6": 0.05, "C7": 0.04, "C8": 0.56, "C9": -0.03, "C10": -0.02, "C11": 0.03, "C12": -0.1, "H1": 0.04, "H2": 0.12, "H3": 0.02, "H4": 0.06, "H5": 0.05, "H6": 0.05, "H7": 0.04, "H8": 0.43, "H9": 0.07, "H10": 0.01, "H11": 0.04, "O1": -1.23, "O2": -1.16}, "mean_basin_volumes_Å3": {"C": 8.8, "H": 6.2, "O": 16.6, "N": 12.8, "Br": 34.2}}, "structure": {"cell": {"a": 7.241, "b": 7.599, "c": 11.144, "alpha": 92.63, "beta": 99.4, "gamma": 103.56}, "sites": [["C", "2i", 0.0999, 0.2881, 0.1792], ["C", "2i", 0.1706, 0.48, 0.2157], ["C", "2i", 0.1903, 0.3512, 0.9842], ["C", "2i", 0.1998, 0.2751, 0.871], ["C", "2i", 0.22, 0.1284, 0.6319], ["C", "2i", 0.2403, 0.6053, 0.1396], ["C", "2i", 0.2512, 0.5384, 0.0191], ["C", "2i", 0.2771, 0.3872, 0.7853], ["C", "2i", 0.2887, 0.0897, 0.5146], ["C", "2i", 0.3055, 0.8047, 0.1747], ["C", "2i", 0.3231, 0.6506, 0.9316], ["C", "2i", 0.3355, 0.5771, 0.8195], ["H", "2i", 0.0621, 0.0937, 0.6191], ["H", "2i", 0.1437, 0.1299, 0.8491], ["H", "2i", 0.2435, 0.9443, 0.4867], ["H", "2i", 0.2186, 0.8774, 0.1154], ["H", "2i", 0.2291, 0.1609, 0.4407], ["H", "2i", 0.2944, 0.8385, 0.2686], ["H", "2i", 0.2674, 0.0437, 0.7013], ["H", "2i", 0.3362, 0.4068, 0.6146], ["H", "2i", 0.3694, 0.7964, 0.9526], ["H", "2i", 0.4463, 0.1315, 0.5285], ["H", "2i", 0.4554, 0.8551, 0.1635], ["O", "2i", 0.029, 0.1704, 0.2395], ["O", "2i", 0.1146, 0.2331, 0.062], ["N", "2i", 0.2977, 0.318, 0.6762], ["Br", "2i", 0.1577, 0.5441, 0.38], ["Br", "2i", 0.4348, 0.7325, 0.7045]], "relaxed_in": "r²SCAN+rVV10", "starting_structure": "a measured one from the Crystallography Open Database"}, "ground_state": {"method": "r²SCAN+rVV10", "program": "our DFT code", "energy_above_hull_meV_per_atom": 248, "magnetic_order": "none"}, "notes_on_the_results": {"notes": ["The remaining notes are on the crystal's structure and ground state.", "Its volume ends 7% smaller than in the measured structure from which it began. The calculation leaves out thermal and zero-point expansion."]}, "run_times": {"this_property": ["Our DFT code, r²SCAN+rVV10 single point with Bader charges (56 atoms, 75 k-points): 32 s on 16 vCPUs (AMD EPYC)."]}}